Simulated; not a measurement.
{"formula": "PbOsCl6", "space_group": "C2/c", "property": "magnetic ground state among collinear orders", "method": {"name": "r²SCAN+rVV10", "program": "dft", "known_error": "On insulators without a U in our tests, it told rightly whether a magnet has a net moment or is an antiferromagnet in 124 of 135, missed measured ordered moments by 0.4 μB on average, and gave an order to 9 of 22 that really have none. Its competing phases and elements may have used any of our builds. Put on one zero, their energies agreed within 0.13 meV per atom in nine of ten, but about one magnetic run in fifty ended in another state."}, "notes": ["The moments are spins alone, and a site's is that within a sphere whose radius is about 0.4 of its atom's shortest bond. That holds only a third to three quarters of a 4d or 5d ion's spin.", "A label such as Cl1 counts that element's sites, in the structure's order.", "The values with spin–orbit coupling rest on a further run, with no atom moved and the spins started along c. All the others leave it out.", "Without a U, the gap in r²SCAN+rVV10 of a compound with moments on an open d shell can be several times too narrow.", "The magnetic orders were compared without spin–orbit coupling, which is strong on Os, and can change which is lowest."], "caution": "Some of these results are doubtful; see the notes after them.", "values": {"magnetic_order": "antiferromagnetic", "kind_of_order_is_decided_in_this_method": true, "net_moment_μB_per_formula_unit": 0.0, "site_moments_μB": {"Os": [1.12, -1.12], "Cl1": [0.1, -0.1]}, "with_spin_orbit": {"sizes_of_spin_moments_μB": {"Os": 1.05}}, "without_it_on_the_same_k_points": {"sizes_of_spin_moments_μB": {"Os": 1.12}}, "list_of_orders": [{"order": "the ground state's order (spins opposed in all of the Os–Os pairs at 6.24 Å, none at 6.56 Å and all at 6.79 Å)", "energy_meV_per_magnetic_atom": -11.9}, {"order": "spins opposed in all of the Os–Os pairs at 6.24 Å, half at 6.56 Å and half at 6.79 Å", "energy_meV_per_magnetic_atom": -8.6}, {"order": "spins opposed in half of the Os–Os pairs at 6.24 Å, half at 6.56 Å and half at 6.79 Å", "energy_meV_per_magnetic_atom": -7.8}, {"order": "spins opposed in half of the Os–Os pairs at 6.24 Å, half at 6.56 Å and all at 6.79 Å", "energy_meV_per_magnetic_atom": -6.3}, {"order": "parallel spins", "energy_meV_per_magnetic_atom": 0}]}, "structure": {"cell": {"a": 9.486, "b": 8.068, "c": 10.347, "beta": 85.94}, "sites": [["Pb", "4e", 0, 0.013, 0.25], ["Os", "4c", 0.25, 0.25, 0], ["Cl", "8f", 0.0303, 0.3286, 0.0854], ["Cl", "8f", 0.1782, 0.2825, 0.7885], ["Cl", "8f", 0.1788, 0.0285, 0.5004]], "relaxed_in": "r²SCAN+rVV10", "starting_structure": "a calculated one from the Alexandria database"}, "ground_state": {"method": "r²SCAN+rVV10", "program": "dft", "energy_above_hull_meV_per_atom": 0}, "notes_on_the_results": {"notes": ["By their coarse meshes of k-points, the list's energies can be several meV off.", "The crystal's relaxation moved far from the starting structure.", "Spins are opposed in all of the Os–Os pairs at 6.23 Å and in none at 6.56 Å. The spins form alternating (100) layers, 4.7 Å apart. With its spins parallel, the net moment is 2.00 μB per formula unit, which counts the spin outside the spheres too.", "This is the lowest state found from 15 collinear starts. The list's distances and energies, per Os, are from rougher runs with fewer k-points, on the structure relaxed from parallel spins. With the two compared states relaxed and with the full k-points, this state lies 12.2 meV per Os below parallel spins. The list leaves out further states, from −5.2 up.", "The ground state's band edges weren't searched for again with spin–orbit coupling, so its gap with that may be too wide."]}}